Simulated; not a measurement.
{"formula": "CoS", "space_group": "P6_3/mmc", "property": "shifts of the vibrations at Γ with pressure", "method": {"name": "harmonic modes at Γ, from force constants by displacements in r²SCAN, in cells with 2% less and more volume, with the shape and atoms relaxed, in the same magnetic order", "program": "The DFT code, with our own scripts for the modes and their slopes", "known_error": "In our only test on a metal, Sb, the slope was nearly twice the measured one, while in 14 insulators without moments, half of 62 measured slopes, all under 10 cm⁻¹ per GPa, were met within 0.4."}, "notes": ["A Grüneisen parameter is −d ln ν/d ln V, and a slope is that times the frequency over the bulk modulus, both at zero pressure and 0 K.", "A line whose frequency is imaginary or zero is given no shift.", "In our tests, two codes' Grüneisen parameters differed by up to 0.15 for lines above 170 cm⁻¹, and mostly by up to 0.4 for those from 90 to 150, and none under 90 was compared. For a line near 90 cm⁻¹ that pressure softens fast, they were −5.9 and −4.4.", "The magnetic order lowers the symmetry, and so splits some lines. Their means are given.", "A negative frequency is an imaginary one.", "The k-points can move a metal's low modes far: in our tests a denser mesh raised one by half in one metal, and made a large imaginary one real in another.", "The remaining notes are on the crystal's structure and ground state.", "A real form can lie above another if it is made at high pressure or temperature. DFT can also misrank two forms, as r²SCAN puts rutile above anatase, and hcp Co above bcc.", "A non-collinear magnetic order, of which none was calculated, may be lower.", "Without a U, r²SCAN can turn an insulating sulfide or selenide with moments into a metal, as r²SCAN did GaV₄S₈ in our tests, though most such metals had no gap in HSE06 either.", "r²SCAN can give a metal moments that are too large, or that the real one lacks, and can choose the wrong order."], "caution": "Some of these results are doubtful; see the notes after them.", "structure": {"cell": {"a": 3.419, "c": 5.168}, "sites": [["Co", "2a", 0, 0, 0], ["S", "2c", "1/3", "2/3", 0.25]], "relaxed_in": "r²SCAN", "starting_structure": "a calculated one from the Materials Project"}, "values": {"bulk_modulus_GPa": 107, "percent_change_of_axes_for_1_percent_of_volume": {"a": 0.4, "c": 0.21}}, "ground_state": {"method": "r²SCAN", "program": "dft", "energy_above_hull_meV_per_atom": 139, "magnetic_order": "antiferromagnetic"}, "notes_on_the_results": {"notes": ["In frozen waves, with the same functional and other k-points, the mode nearest to the one at 643i cm⁻¹ lies at 354i, so that frequency is doubtful.", "If it's really a metal, free electrons largely hide the infrared lines.", "Unless it comes from the unevenness of this run's forces, an imaginary frequency means that in r²SCAN the crystal would distort along that vibration. Moving the atoms along the vibration at 643i cm⁻¹ would lower the space group to P-3m1.", "No shift counts as a value, since the structure comes out unstable.", "In at least one of the cells the forces are far from proportional to the displacements, so these figures are rough.", "Its harmonic spectrum, by frozen waves, has a mode of 354i cm⁻¹ at Γ, so the crystal may distort at 0 K, and all of this is for the undistorted structure. r²SCAN can invent an imaginary mode in a magnetic metal: in our test it gave a stable ferromagnet (hcp Co) a large one, in two programs.", "The remaining notes are on the crystal's structure and ground state.", "The crystal lies 139 meV per atom above another structure of this formula, one from our own calculations in space group F-43m.", "In its magnetic order, a distortion strains the crystal by up to 0.2% and shifts atoms by up to 0.02 Å, which is averaged out in the structure that is given."]}, "run_times": {"this_property": ["r²SCAN relaxation in a fixed cell, 6 runs (8 atoms, 840 k-points, spin-polarised): from 9 s (1 step) to 14 s (3 steps) on 16 vCPUs, summing to 65 s.", "r²SCAN finite-difference Γ-point phonons with their ground state, 3 runs (8 atoms, 840 k-points, spin-polarised): 7.3 to 37 min each on 16 vCPUs, summing to 73 min.", "Together these used 20 vCPU-hours."]}}